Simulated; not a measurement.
{"material": "amorphous Ni₅₅N₂₀Al₁₄B₁₁", "family": "amorphous metals", "design": {"base": "Ni", "second": "N", "second_percent": 20, "third": "B", "third_percent": 11, "fourth": "Al", "fourth_percent": 14}, "nominal_atomic_percent": {"Al": 14.0, "B": 11.0, "N": 20.0, "Ni": 55.0}, "method": "One cell of this glass, which learned potentials quenched from the melt and DFT then relaxed. One cell's values scatter about the glass's. Where there is nitrogen, springs keep its atoms from pairing while a cell is hot, so a real melt might lose that nitrogen as gas. So fast a quench leaves more disorder than a real glass has, and the composition may really crystallise or unmix. VASP then calculated the cells in r²SCAN at one k-point, without spin. A cell counts as relaxed if no force is over 0.15 eV/Å. A learned potential proposes how the ions follow a strain, and directions in which it slides are pinned. That can leave one cell's modulus a fifth too high. The moduli are Voigt's averages, an upper bound. Neighbours are counted within the mean of their solid-angle shells (but within 0.4 Å of the sum of their covalent radii for a pair with N, or of B or P with B, Si, P or Ge), and their means are over the atoms. The mean bond length is over all those pairs. The check against measurements used each kind of bond's median instead, and not this mean. The formation energy is from the elements' crystals and molecules, whose runs had their own cutoff and k-meshes, with no correction.", "check_against_measurements": {"summary": "Against measurements on amorphous metals, this method's mean error, and its root-mean-square error in a change, were: density 3% high and 9% (31 cases); Young's modulus 9% low and 17% (58 cases, and 2 with no value). Over amorphous materials of all sorts, they were 1% high and 2% for 50 bond lengths, and 1% high and 13% for 53 coordination numbers. No formation energy or thermal conductivity was compared. Magnetisations were compared almost only for alloys rich in Fe, Co and Ni. The spins start parallel, so a dilute alloy can keep a moment here and really be no ferromagnet, as Co₄₅Y₅₅ did, with 0.12 T.", "properties": {"density": {"bar": "missed, with an error in a change of 9%, against a bar of 5.5% and 80% for predicting no change", "least_change_taken_as_resolved": "10%"}, "Young's modulus": {"bar": "missed, with an error in a change of 17% (20% among films), against a bar of 11% and 81% for predicting no change", "least_change_taken_as_resolved": "22%"}}}, "atoms_in_the_cell": {"Al": 14, "B": 11, "N": 21, "Ni": 56}, "density_g_per_cm3": 6.438, "youngs_modulus_gpa": null, "mean_coordination": 9.902, "mean_bond_length_angstrom": 2.397, "formation_energy_ev_per_atom": -0.207, "bulk_modulus_gpa": null, "shear_modulus_gpa": null, "failures": [], "structure_from_the_learned_potential": {"cubic_cell_side_angstrom": 10.215, "positions_angstrom": {"Al": [[2.836, 3.714, 8.578], [8.967, 8.249, 7.804], [0.919, 5.983, 2.677], [8.629, 2.545, 3.446], [6.272, 4.325, 9.576], [8.095, 6.187, 1.352], [3.444, 8.908, 7.135], [1.528, 1.746, 0.481], [0.598, 5.881, 8.846], [8.664, 0.739, 7.18], [3.725, 5.235, 6.568], [4.628, 1.701, 9.954], [4.821, 10.185, 3.537], [3.476, 1.761, 6.312]], "B": [[5.654, 4.88, 2.83], [5.474, 2.014, 4.784], [0.263, 9.845, 9.495], [7.339, 6.327, 8.097], [8.175, 5.74, 4.98], [10.125, 3.595, 8.985], [8.428, 8.444, 1.125], [2.446, 0.814, 8.707], [1.238, 7.137, 6.456], [3.199, 6.823, 9.168], [5.003, 7.671, 5.162]], "N": [[5.062, 8.523, 6.278], [2.884, 0.407, 7.426], [2.003, 1.898, 2.27], [4.716, 0.856, 5.205], [0.618, 8.048, 2.672], [7.368, 1.764, 8.154], [1.66, 2.149, 5.801], [4.058, 3.314, 7.161], [0.256, 0.101, 4.635], [7.943, 9.255, 6.408], [0.103, 2.831, 10.182], [7.438, 1.545, 1.587], [1.984, 8.34, 6.043], [1.885, 5.826, 5.97], [1.033, 4.129, 8.196], [2.869, 2.045, 9.387], [1.575, 0.108, 9.68], [0.187, 7.078, 7.458], [3.409, 8.202, 8.859], [3.545, 5.651, 8.399], [9.531, 9.899, 8.476]], "Ni": [[3.702, 5.666, 2.457], [3.981, 9.523, 1.439], [1.478, 0.159, 6.027], [9.127, 1.98, 1.066], [4.408, 3.495, 3.715], [8.663, 10.117, 4.763], [1.076, 3.931, 6.224], [4.726, 7.812, 3.174], [5.015, 3.563, 1.409], [7.445, 3.924, 1.584], [5.764, 2.583, 7.899], [7.111, 2.181, 9.971], [9.006, 7.783, 3.001], [10.098, 4.468, 1.012], [0.357, 1.009, 3.024], [0.054, 9.282, 1.412], [8.226, 3.405, 7.844], [8.897, 5.126, 3.234], [0.15, 5.957, 4.969], [1.975, 8.486, 10.154], [8.894, 5.872, 6.997], [8.098, 7.704, 5.313], [3.813, 1.624, 2.119], [7.444, 7.597, 9.654], [10.07, 1.824, 5.435], [8.903, 3.963, 5.519], [4.066, 7.308, 0.82], [5.467, 6.349, 8.769], [0.877, 8.555, 4.408], [6.861, 4.182, 4.203], [9.995, 7.088, 0.545], [6.404, 0.24, 8.698], [2.185, 2.288, 4.06], [6.258, 2.095, 2.928], [2.39, 7.95, 2.38], [5.119, 8.768, 9.599], [7.388, 2.086, 5.447], [1.998, 6.068, 0.577], [3.975, 5.0, 10.201], [2.441, 4.834, 4.357], [6.811, 8.91, 3.744], [2.922, 7.163, 4.712], [6.454, 8.285, 1.501], [8.175, 10.199, 2.294], [6.494, 8.113, 7.469], [4.862, 5.766, 4.58], [5.848, 5.912, 1.203], [6.616, 5.791, 6.277], [0.436, 3.743, 3.676], [5.427, 3.7, 5.895], [8.394, 9.92, 10.079], [6.265, 10.07, 5.887], [6.873, 6.526, 3.487], [8.528, 5.229, 9.394], [2.349, 3.788, 2.041], [6.007, 0.423, 1.121]]}}, "structure_relaxed_by_dft": {"cubic_cell_side_angstrom": 10.169, "positions_angstrom": {"Al": [[2.846, 3.679, 8.54], [8.934, 8.171, 7.872], [0.893, 6.01, 2.665], [8.563, 2.44, 3.455], [6.237, 4.42, 9.545], [8.038, 6.142, 1.364], [3.514, 8.785, 7.114], [1.545, 1.702, 0.457], [0.599, 5.809, 8.781], [8.661, 0.686, 7.179], [3.683, 5.177, 6.522], [4.635, 1.722, 9.901], [4.801, 0.003, 3.528], [3.48, 1.723, 6.331]], "B": [[5.61, 4.867, 2.84], [5.459, 2.053, 4.797], [0.244, 9.778, 9.529], [7.256, 6.237, 8.078], [8.127, 5.671, 4.985], [10.085, 3.521, 8.905], [8.381, 8.358, 1.062], [2.464, 0.756, 8.658], [1.249, 7.052, 6.431], [3.084, 6.745, 9.141], [5.32, 7.686, 5.029]], "N": [[5.112, 8.442, 6.208], [2.936, 0.324, 7.398], [1.979, 1.907, 2.235], [4.732, 0.876, 5.205], [0.566, 8.026, 2.668], [7.385, 1.807, 8.066], [1.701, 2.108, 5.827], [4.068, 3.293, 7.134], [0.284, 0.085, 4.661], [7.943, 9.181, 6.415], [0.143, 2.802, 10.121], [7.429, 1.672, 1.657], [2.045, 8.222, 6.029], [1.851, 5.717, 5.944], [1.046, 4.077, 8.142], [2.887, 1.999, 9.319], [1.57, 0.089, 9.608], [0.181, 7.019, 7.418], [3.509, 8.1, 8.87], [3.464, 5.597, 8.345], [9.45, 9.843, 8.521]], "Ni": [[3.615, 5.688, 2.437], [3.985, 9.542, 1.433], [1.505, 0.067, 6.036], [9.123, 1.958, 1.073], [4.358, 3.51, 3.738], [8.643, 10.048, 4.725], [1.106, 3.884, 6.202], [4.662, 7.779, 3.117], [4.96, 3.594, 1.401], [7.378, 3.896, 1.595], [5.761, 2.643, 7.873], [7.142, 2.254, 9.898], [8.898, 7.808, 2.951], [10.04, 4.441, 1.022], [0.35, 0.955, 3.02], [10.153, 9.245, 1.362], [8.303, 3.389, 7.762], [8.843, 5.11, 3.225], [0.13, 5.938, 4.937], [1.902, 8.386, 10.009], [8.806, 5.807, 6.948], [8.22, 7.65, 5.296], [3.797, 1.649, 2.109], [7.356, 7.48, 9.651], [10.055, 1.758, 5.465], [8.963, 3.916, 5.434], [4.004, 7.34, 0.767], [5.331, 6.382, 8.589], [0.807, 8.479, 4.425], [6.854, 4.168, 4.191], [9.892, 7.066, 0.44], [6.343, 0.331, 8.58], [2.161, 2.207, 4.043], [6.182, 2.15, 2.946], [2.327, 8.038, 2.305], [5.183, 8.824, 9.605], [7.361, 2.089, 5.511], [1.923, 6.04, 0.571], [3.942, 5.026, 10.158], [2.36, 4.781, 4.303], [6.726, 8.859, 3.855], [2.805, 7.127, 4.566], [6.472, 8.327, 1.578], [8.114, 0.008, 2.327], [6.524, 8.104, 7.462], [4.774, 5.775, 4.53], [5.766, 5.967, 1.266], [6.521, 5.941, 6.189], [0.412, 3.653, 3.522], [5.444, 3.745, 5.876], [8.195, 9.876, 10.051], [6.258, 10.051, 5.928], [6.823, 6.506, 3.54], [8.485, 5.178, 9.353], [2.35, 3.792, 1.989], [6.018, 0.513, 1.118]]}}, "notes_on_the_results": {"why_null": "Values of youngs_modulus_gpa, bulk_modulus_gpa and shear_modulus_gpa that aren't known to be sound are left out."}, "run_times": ["melt and quench on the learned potential PET-MAD-S 1.6, 6 runs (98 to 102 atoms): 4,867 to 5,842 s each on 4 vCPUs (AMD EPYC).", "r²SCAN relaxation in VASP, 6 runs (98 to 102 atoms): 900 to 6,261 s each on 16 vCPUs (AMD EPYC, Intel Xeon).", "r²SCAN elastic constants in VASP, 6 runs (98 to 102 atoms): 1,222 to 1,981 s each on 16 vCPUs (AMD EPYC, Intel Xeon)."]}